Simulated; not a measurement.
{"formula": "LiNdTi2O6", "space_group": "Pmc2_1", "property": "infrared spectrum", "method": {"name": "r²SCAN, from the harmonic vibrations at Γ and the Born charges", "program": "our DFT code", "known_error": "In our tests of r²SCAN on 200 measured infrared and Raman lines of 41 crystals, half of the frequencies were within 1.6% and nine in ten within 7%, soft ones worst, but no intensity was compared with a measurement; none of those tests used our PAW files with 4f in the core."}, "notes": ["By symmetry, the optical modes are 13A2, seen in Raman spectra alone; and 16A1 + 12B1 + 16B2, seen in both Raman and infrared spectra.", "Only a few kinds of bond are examined in naming a mode's motion, so it may also stretch others.", "The lines are at their harmonic, transverse frequencies. Stability away from Γ wasn't calculated. Intensities are areas, averaged over directions and for a mole of the formula as it's written. A relative one has the largest as 100, and is null where symmetry forbids the line. Brackets give the direction of the field that is absorbed. Only the main shares of the kinetic energy are given.", "The remaining notes are on the crystal's structure and ground state.", "Nd is calculated as trivalent, with its 4f electrons held in the core, so their moment and levels are left out. Its PAW file is pslibrary's, regenerated with an added f projector that was set by agreement with VASP.", "The gap in r²SCAN is usually too narrow, but the 4f levels that are left out, above all Pr's and Tb's, can really lie inside a wide gap, and make the real one narrower still."], "caution": "Some of these results are doubtful; see the notes after them.", "structure": {"cell": {"a": 7.62, "b": 5.329, "c": 5.54}, "sites": [["Li", "2a", 0, 0.2106, 0], ["Nd", "2b", 0.5, 0.2354, 0.0782], ["Ti", "4c", 0.2332, 0.2619, 0.6006], ["O", "2a", 0, 0.1521, 0.6319], ["O", "2b", 0.5, 0.3257, 0.647], ["O", "4c", 0.2135, 0.4439, 0.9342], ["O", "4c", 0.2976, 0.0398, 0.3548]], "relaxed_in": "r²SCAN", "starting_structure": "a calculated one from the Materials Project"}, "values": {"infrared_active_lines": 44, "strongest_line_cm-1": 263, "its_intensity_km_per_mol": 2021, "total_intensity_km_per_mol": 15607, "highest_polar_longitudinal_frequency_cm-1": 872, "lines": [{"frequency_cm-1": 123, "symmetry": "A1 (∥ c)", "relative_intensity": 2, "raman_active": true, "kinetic_energy": "Nd 63%, O 17%, Ti 17%"}, {"frequency_cm-1": 130, "symmetry": "A2", "relative_intensity": null, "raman_active": true, "kinetic_energy": "Nd 87%"}, {"frequency_cm-1": 145, "symmetry": "B2 (∥ b)", "relative_intensity": 3, "raman_active": true, "kinetic_energy": "Nd 85%"}, {"frequency_cm-1": 155, "symmetry": "A2", "relative_intensity": null, "raman_active": true, "kinetic_energy": "Ti 89%"}, {"frequency_cm-1": 157, "symmetry": "A1 (∥ c)", "relative_intensity": 6, "raman_active": true, "kinetic_energy": "Nd 51%, O 27%, Ti 15%"}, {"frequency_cm-1": 170, "symmetry": "B1 (∥ a)", "relative_intensity": 67, "raman_active": true, "kinetic_energy": "O 68%, Ti 31%", "motion": "stretches Ti–O"}, {"frequency_cm-1": 172, "symmetry": "B1 (∥ a)", "relative_intensity": 26, "raman_active": true, "kinetic_energy": "Ti 68%, O 28%"}, {"frequency_cm-1": 175, "symmetry": "B2 (∥ b)", "relative_intensity": 2, "raman_active": true, "kinetic_energy": "Nd 54%, Ti 21%, O 17%"}, {"frequency_cm-1": 187, "symmetry": "A2", "relative_intensity": null, "raman_active": true, "kinetic_energy": "Ti 69%, O 23%"}, {"frequency_cm-1": 205, "symmetry": "A1 (∥ c)", "relative_intensity": 9, "raman_active": true, "kinetic_energy": "O 47%, Nd 22%, Ti 16%"}, {"frequency_cm-1": 206, "symmetry": "B1 (∥ a)", "relative_intensity": 0, "raman_active": true, "kinetic_energy": "Nd 43%, Ti 37%, O 20%"}, {"frequency_cm-1": 209, "symmetry": "B2 (∥ b)", "relative_intensity": 22, "raman_active": true, "kinetic_energy": "O 88%"}, {"frequency_cm-1": 237, "symmetry": "A1 (∥ c)", "relative_intensity": 7, "raman_active": true, "kinetic_energy": "O 66%, Ti 29%"}, {"frequency_cm-1": 259, "symmetry": "A1 (∥ c)", "relative_intensity": 0, "raman_active": true, "kinetic_energy": "O 44%, Li 32%"}, {"frequency_cm-1": 260, "symmetry": "A2", "relative_intensity": null, "raman_active": true, "kinetic_energy": "Li 58%, Ti 22%, O 18%"}, {"frequency_cm-1": 261, "symmetry": "B2 (∥ b)", "relative_intensity": 7, "raman_active": true, "kinetic_energy": "Li 42%, O 37%"}, {"frequency_cm-1": 263, "symmetry": "B1 (∥ a)", "relative_intensity": 100, "raman_active": true, "kinetic_energy": "O 79%"}, {"frequency_cm-1": 276, "symmetry": "B2 (∥ b)", "relative_intensity": 14, "raman_active": true, "kinetic_energy": "O 41%, Li 30%, Ti 27%"}, {"frequency_cm-1": 290, "symmetry": "B1 (∥ a)", "relative_intensity": 9, "raman_active": true, "kinetic_energy": "O 43%, Li 29%, Ti 28%"}, {"frequency_cm-1": 292, "symmetry": "A2", "relative_intensity": null, "raman_active": true, "kinetic_energy": "O 78%, Ti 21%"}, {"frequency_cm-1": 294, "symmetry": "A1 (∥ c)", "relative_intensity": 6, "raman_active": true, "kinetic_energy": "O 80%"}, {"frequency_cm-1": 300, "symmetry": "B2 (∥ b)", "relative_intensity": 83, "raman_active": true, "kinetic_energy": "O 65%, Ti 25%"}, {"frequency_cm-1": 308, "symmetry": "A1 (∥ c)", "relative_intensity": 0, "raman_active": true, "kinetic_energy": "O 52%, Li 33%"}, {"frequency_cm-1": 311, "symmetry": "B1 (∥ a)", "relative_intensity": 0, "raman_active": true, "kinetic_energy": "Li 39%, Ti 33%, O 28%"}, {"frequency_cm-1": 319, "symmetry": "A2", "relative_intensity": null, "raman_active": true, "kinetic_energy": "O 77%, Ti 19%"}, {"frequency_cm-1": 322, "symmetry": "B2 (∥ b)", "relative_intensity": 48, "raman_active": true, "kinetic_energy": "O 56%, Ti 22%, Li 21%"}, {"frequency_cm-1": 323, "symmetry": "A1 (∥ c)", "relative_intensity": 78, "raman_active": true, "kinetic_energy": "O 44%, Li 35%, Ti 19%"}, {"frequency_cm-1": 330, "symmetry": "B2 (∥ b)", "relative_intensity": 49, "raman_active": true, "kinetic_energy": "O 55%, Li 37%"}, {"frequency_cm-1": 349, "symmetry": "B1 (∥ a)", "relative_intensity": 6, "raman_active": true, "kinetic_energy": "O 70%"}, {"frequency_cm-1": 350, "symmetry": "A2", "relative_intensity": null, "raman_active": true, "kinetic_energy": "O 77%"}, {"frequency_cm-1": 353, "symmetry": "A1 (∥ c)", "relative_intensity": 2, "raman_active": true, "kinetic_energy": "O 81%"}, {"frequency_cm-1": 366, "symmetry": "B2 (∥ b)", "relative_intensity": 0, "raman_active": true, "kinetic_energy": "O 74%, Li 23%"}, {"frequency_cm-1": 366, "symmetry": "A1 (∥ c)", "relative_intensity": 0, "raman_active": true, "kinetic_energy": "Li 43%, O 39%, Ti 17%"}, {"frequency_cm-1": 368, "symmetry": "A2", "relative_intensity": null, "raman_active": true, "kinetic_energy": "O 56%, Ti 26%, Li 18%"}, {"frequency_cm-1": 377, "symmetry": "B2 (∥ b)", "relative_intensity": 0, "raman_active": true, "kinetic_energy": "O 73%, Ti 19%"}, {"frequency_cm-1": 381, "symmetry": "B1 (∥ a)", "relative_intensity": 8, "raman_active": true, "kinetic_energy": "O 84%"}, {"frequency_cm-1": 381, "symmetry": "A1 (∥ c)", "relative_intensity": 44, "raman_active": true, "kinetic_energy": "O 81%"}, {"frequency_cm-1": 403, "symmetry": "A1 (∥ c)", "relative_intensity": 0, "raman_active": true, "kinetic_energy": "O 87%"}, {"frequency_cm-1": 427, "symmetry": "A2", "relative_intensity": null, "raman_active": true, "kinetic_energy": "O 98%"}, {"frequency_cm-1": 434, "symmetry": "B2 (∥ b)", "relative_intensity": 0, "raman_active": true, "kinetic_energy": "Ti 54%, O 43%"}, {"frequency_cm-1": 447, "symmetry": "A2", "relative_intensity": null, "raman_active": true, "kinetic_energy": "O 80%, Ti 19%", "motion": "stretches Ti–O"}, {"frequency_cm-1": 458, "symmetry": "B2 (∥ b)", "relative_intensity": 0, "raman_active": true, "kinetic_energy": "O 96%"}, {"frequency_cm-1": 462, "symmetry": "A1 (∥ c)", "relative_intensity": 1, "raman_active": true, "kinetic_energy": "O 98%"}, {"frequency_cm-1": 496, "symmetry": "B2 (∥ b)", "relative_intensity": 0, "raman_active": true, "kinetic_energy": "O 79%, Ti 19%"}, {"frequency_cm-1": 498, "symmetry": "B1 (∥ a)", "relative_intensity": 13, "raman_active": true, "kinetic_energy": "O 98%", "motion": "stretches Ti–O"}, {"frequency_cm-1": 511, "symmetry": "B2 (∥ b)", "relative_intensity": 6, "raman_active": true, "kinetic_energy": "O 55%, Ti 34%"}, {"frequency_cm-1": 516, "symmetry": "A2", "relative_intensity": null, "raman_active": true, "kinetic_energy": "O 97%", "motion": "stretches Ti–O"}, {"frequency_cm-1": 548, "symmetry": "B1 (∥ a)", "relative_intensity": 10, "raman_active": true, "kinetic_energy": "O 90%", "motion": "stretches Ti–O"}, {"frequency_cm-1": 561, "symmetry": "B2 (∥ b)", "relative_intensity": 37, "raman_active": true, "kinetic_energy": "O 98%", "motion": "stretches Ti–O"}, {"frequency_cm-1": 567, "symmetry": "A1 (∥ c)", "relative_intensity": 4, "raman_active": true, "kinetic_energy": "O 56%, Ti 41%"}, {"frequency_cm-1": 584, "symmetry": "A2", "relative_intensity": null, "raman_active": true, "kinetic_energy": "O 80%, Ti 19%", "motion": "stretches Ti–O"}, {"frequency_cm-1": 600, "symmetry": "A1 (∥ c)", "relative_intensity": 54, "raman_active": true, "kinetic_energy": "O 87%", "motion": "stretches Ti–O"}, {"frequency_cm-1": 622, "symmetry": "B1 (∥ a)", "relative_intensity": 3, "raman_active": true, "kinetic_energy": "O 70%, Ti 30%", "motion": "stretches Ti–O"}, {"frequency_cm-1": 648, "symmetry": "A1 (∥ c)", "relative_intensity": 1, "raman_active": true, "kinetic_energy": "O 64%, Ti 35%", "motion": "stretches Ti–O"}, {"frequency_cm-1": 764, "symmetry": "B1 (∥ a)", "relative_intensity": 38, "raman_active": true, "kinetic_energy": "O 95%", "motion": "stretches Ti–O"}, {"frequency_cm-1": 797, "symmetry": "B2 (∥ b)", "relative_intensity": 6, "raman_active": true, "kinetic_energy": "O 91%", "motion": "stretches Ti–O"}, {"frequency_cm-1": 816, "symmetry": "A2", "relative_intensity": null, "raman_active": true, "kinetic_energy": "O 97%", "motion": "stretches Ti–O"}]}, "ground_state": {"method": "r²SCAN", "program": "our DFT code", "energy_above_hull_meV_per_atom": 13, "magnetic_order_without_4f_moments": "none"}, "notes_on_the_results": {"notes": ["The second strongest line, at 300 cm⁻¹, is 83% as strong as the strongest, so a small error could make them change places.", "The Born charges, as means over directions and each element's atoms, are 1.17 for Li, 3.94 for Nd, 5.75 for Ti and −2.77 for O. A line's dipole needn't follow from the mean Born charges, since their principal values run from −5.78 to −1.34 for O."]}, "run_times": {"this_property": ["Our DFT code, r²SCAN DFPT Γ-point phonons, permittivity and Born charges with their ground state (20 atoms, 36 k-points, 144-point k-mesh for the field's response in a reduced basis): 8.4 min on 16 vCPUs (AMD EPYC)."]}}